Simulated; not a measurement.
{"fragment": "RuO(chd)", "formula": "RuC6H8O", "abbreviations": {"chd": "1,3-cyclohexadiene, C6H8"}, "face": "Ru(10-15)", "about": "Part of a network of reactions for the thermal atomic layer deposition of Ru on itself. The slab was cut from the crystal at rev-vdW-DF2's lattice (a = 2.711, c = 4.276 Å), and is 7.2 Å thick, with its lowest 50% of atoms held. It has narrow (0001) terraces, between steps of both close-packed sorts. In rev-vdW-DF2's tests of this slab with Cl, CO and an adatom, a finer k-mesh than the energies' moved an energy of adsorption by up to 0.01 eV (0.6%), a wider cell (where the site was the same) by 0.01 eV (0.6%), and more held layers by 0.13 eV (7.0%), where the percentages are of those energies' mean size.", "method": "Plane-wave PAW DFT. rev-vdW-DF2 made the structures and vibrations, from starts that learned potentials proposed, and r²SCAN+rVV10, optB88-vdW and RPBE are single points on those structures. optB88-vdW is close kin to rev-vdW-DF2, so their agreement shows little, and RPBE has no dispersion, so it binds large fragments too weakly. A star marks what is adsorbed. Each fragment is alone in its cell on a clean face, where a film that grows is crowded and rough. Energies are electronic, with no zero-point energy unless they say so. The slab is Ru80, with its lowest 40 atoms held, in a cell of 1.35 nm² by 25 Å, with a dipole correction. Its k-mesh is 2×2 shifted for structures and 3×3 for energies, which are extrapolated from a Gaussian smearing of 0.2 eV. Each energy had a search for lower electronic states. rev-vdW-DF2's also tested for a magnet, and the other methods have spin only where it found one. Free molecules and solids were relaxed in rev-vdW-DF2 too, in cells and meshes of their own, and each method has one cutoff for them and the slab. Atoms count as bonded within 1.22 times the sum of their covalent radii plus 0.1 Å, and hollows of different stacking aren't told apart. Wavenumbers are with the slab held still, so by the reduced mass the stretch of a bond to one of its atoms is too low, by up to about half where that atom is much the lighter.", "search": "The learned potential PET-MAD relaxed 112 starts, which were made by docking it at random sites. It then tried 96 changes to the lowest. Another learned potential relaxed 144 more starts. DFT relaxed 4 of the proposed structures.", "known_errors": ["Against 9 binding energies of H, O and small molecules on Ru, Rh and Ir, derived from measurements, the mean absolute error was 0.33 eV (29% of the mean size) in rev-vdW-DF2, 0.49 (43%) in r²SCAN+rVV10, 0.33 (29%) in optB88-vdW and 0.29 (25%) in RPBE. In rev-vdW-DF2, all of them were too strong. RPBE's error is mostly that of NH₃ and two alkanes, which it binds too weakly or not at all. In rev-vdW-DF2, 7 differences between them of over 0.2 eV (0.61 on average) were 25% off, and 100% had the right sign. So rev-vdW-DF2 missed our pass mark (0.2 eV and 25%, with differences under 50% off and 85% right in sign). Trends between faces are barely tested. No measured case had a halogen, a precursor or a large ligand, or was on Mo or a compound.", "In all 26 whole reactions that were checked against tabulated enthalpies (of metal halides, carbonyls and RuO₄), all four methods put the way from the gaseous precursor to the film too far uphill, by a mean 1.6 to 1.9 eV a molecule (47% to 57% of the mean size). Their spread doesn't show this error, and how it's shared among the steps is unknown.", "A random 75 early fragments were searched again, about three times as hard and from another seed. In rev-vdW-DF2 that found a state over 0.1 eV lower (3% of a mean formation energy) in 6 of them, by at most 0.8 eV. The larger ones among them had had about 50 to 65 starts on PET-MAD, where later ones have 112."], "first_starts_that_became_something_else_on_PET-MAD": {"Ru(chd)* + O*": 9, "RuHO(cyclo[CCHCH2CH2CHCH])*": 3, "Ru(cyclo[CH2CH2CHCHOCHCH])*": 1}, "formation_energy_eV": {"reaction": "Ru(solid) + 6 CH4(g) + H2O(g) → RuO(chd)* + 9 H2(g)", "rev-vdW-DF2": 3.61, "r²SCAN+rVV10": 4.01, "optB88-vdW": 3.67, "RPBE": 6.25, "range": "2.64 eV, 60% of their mean size (0.40 eV without RPBE)", "signs": "agree"}, "in_rev-vdW-DF2": {"bonded": "Ru to 5 Ru; C to 1 Ru (×2); C to 3 Ru; H to 1 Ru; O to 2 Ru", "bonds_to_the_slab_Å": {"Ru1–Ru(s)": [2.48, 2.5, 2.54, 2.57, 2.69], "C2–Ru(s)": [2.43], "C4–Ru(s)": [2.35, 2.44, 2.45], "H5–Ru(s)": [1.95], "C6–Ru(s)": [2.12], "O16–Ru(s)": [2.05, 2.05]}, "own_bonds_Å": {"Ru1–C2": 2.39, "C2–C4": 1.46, "C4–H5": 1.15, "C4–C6": 1.46, "C6–C8": 1.52, "C8–C11": 1.53, "Ru1–C14": 2.12, "C2–C14": 1.45, "C11–C14": 1.51, "Ru1–O16": 2.03}, "bader_charge_e": -0.85, "bader_charges_e": {"Ru1": 0.41, "C2": -0.15, "C4": -0.19, "C6": -0.14, "C8": 0.05, "C11": 0.04, "C14": -0.13, "O16": -0.86}, "work_function_eV": {"clean": 4.87, "with_it": 4.43}, "d_band_centre_of_the_bonded_atoms_when_clean_eV": -1.42, "largest_move_of_a_slab_atom_Å": 0.16, "wavenumbers_cm-1": "82 112 132 159 172 181 209 254 270 289 337 351 404 495 527 551 567 672 772 799 817 847 861 885 932 979 1006 1050 1084 1134 1158 1166 1233 1244 1297 1313 1325 1359 1385 1410 2409 2655 2883 2930 2949 2987 3004 3022", "poses_and_their_eV_above_it_on_the_structures_mesh": [["Ru to 5 Ru; C to 1 Ru (×2); C to 3 Ru; H to 1 Ru; O to 2 Ru", 0.0], ["Ru to 5 Ru; C to 1 Ru; C to 2 Ru; O to 2 Ru", 0.53], ["Ru to 5 Ru; C to 1 Ru; H to 1 Ru; O to 2 Ru", 0.57], ["Ru to 5 Ru; O to 2 Ru", 0.75]], "structure_Å": "Ru1 0.00 0.00 0.59; C2 -2.06 0.25 1.76; H3 -1.94 1.32 1.94; C4 -3.46 -0.17 1.60; H5 -4.16 0.70 1.84; C6 -3.89 -1.49 2.07; H7 -4.91 -1.50 2.49; C8 -2.88 -2.31 2.85; H9 -3.15 -3.38 2.80; H10 -2.95 -2.02 3.92; C11 -1.44 -2.11 2.37; H12 -1.35 -2.59 1.36; H13 -0.73 -2.67 3.00; C14 -1.07 -0.65 2.31; H15 -0.46 -0.26 3.14; O16 1.81 0.24 1.48; Ru(s) -0.33 1.47 -1.49; Ru(s) -0.02 -1.36 -1.49; Ru(s) -2.41 -0.15 -0.61; Ru(s) 1.88 1.58 -0.06; Ru(s) 2.17 -1.02 -0.09; Ru(s) -4.72 0.98 -0.01; Ru(s) -4.41 -1.81 0.04"}, "run_times": ["a search for a fragment's poses with the learned potential PET-MAD (96 atoms): 749 s on 16 vCPUs (AMD EPYC).", "relaxations with a learned potential, and not DFT (96 atoms): 29 s on one shared H100.", "rev-vdW-DF2 relaxation of a slab, 5 runs (80 to 96 atoms): 45 to 1,196 s each on 16 vCPUs (AMD EPYC, Intel Xeon).", "rev-vdW-DF2 single point on a slab, with a search for lower electronic states, 3 runs (80 to 96 atoms): 31 to 432 s each on 16 vCPUs (AMD EPYC).", "r²SCAN+rVV10 single point on a slab, with a search for lower electronic states, 2 runs (80 to 96 atoms): 170 to 943 s each on 16 vCPUs (AMD EPYC, Intel Xeon).", "optB88-vdW single point on a slab, with a search for lower electronic states, 2 runs (80 to 96 atoms): 45 to 107 s each on 16 vCPUs (AMD EPYC, Intel Xeon).", "RPBE single point on a slab, with a search for lower electronic states, 2 runs (80 to 96 atoms): 39 to 113 s each on 16 vCPUs (AMD EPYC).", "rev-vdW-DF2 force constants of an adsorbate by finite differences in the DFT code, 3 runs (96 atoms): 1,103 to 2,636 s each on 16 vCPUs (Intel Xeon)."]}